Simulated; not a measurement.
{"formula": "KBaInSb2", "space_group": "C2/m", "property": "electric field gradients and quadrupole couplings", "method": {"name": "r²SCAN+rVV10", "program": "dft", "known_error": "In our tests on 74 crystals, 83 quadrupole couplings of various elements lay typically 10% from the measured ones, and within 25% four times in five, though small ones can be far off."}, "notes": ["The gradients are for atoms at rest. Vzz is the tensor's principal value of largest size. A coupling is the size of eQVzz/h, for the isotope's tabulated quadrupole moment Q (Stone, IAEA, INDC(NDS)-0833, 2021). A site's number counts its element's sites in the structure's order.", "Spin–orbit coupling is left out, which can move the gradients at and beside In and Sb. In our tests it moved some heavy elements' by next to nothing, and Bi's in Bi₂Se₃ by over half."], "caution": "The crystal's structure or ground state is in some doubt; see the notes after the results.", "structure": {"cell": {"a": 18.301, "b": 4.843, "c": 10.089, "beta": 116.53}, "sites": [["K", "4i", 0.0846, 0, 0.4228], ["Ba", "4i", 0.2334, 0, 0.1791], ["In", "4i", 0.4382, 0, 0.1041], ["Sb", "4i", 0.1225, 0, 0.8024], ["Sb", "4i", 0.3883, 0, 0.7878]], "relaxed_in": "r²SCAN+rVV10", "starting_structure": "a calculated one from the Alexandria database"}, "values": {"sites": {"K": {"Vzz_1e21_V_per_m2": -2.04, "asymmetry": 0.39, "isotope": "39K", "quadrupole_coupling_size_MHz": 2.97, "highest_NQR_line_MHz": 1.52}, "Ba": {"Vzz_1e21_V_per_m2": 9.98, "asymmetry": 0.19, "isotope": "137Ba", "quadrupole_coupling_size_MHz": 57.0, "highest_NQR_line_MHz": 28.6}, "In": {"Vzz_1e21_V_per_m2": -4.97, "asymmetry": 0.27, "isotope": "115In", "quadrupole_coupling_size_MHz": 92.8, "highest_NQR_line_MHz": 15.4}, "Sb1": {"Vzz_1e21_V_per_m2": -24.7, "asymmetry": 0.77, "Vzz_axis": "at 89° to its shortest bond (to In)", "isotope": "121Sb", "quadrupole_coupling_size_MHz": 325, "highest_NQR_line_MHz": 89.2}, "Sb2": {"Vzz_1e21_V_per_m2": -35.5, "asymmetry": 0.13, "Vzz_axis": "along b", "isotope": "121Sb", "quadrupole_coupling_size_MHz": 466, "highest_NQR_line_MHz": 139}}}, "ground_state": {"method": "r²SCAN+rVV10", "program": "dft", "energy_above_hull_meV_per_atom": 69, "magnetic_order": "none"}, "notes_on_the_results": {"notes": ["By Löwdin's projections, Sb1's p orbital along the axis of Vzz holds 1.50 electrons, and the two across it 1.21 each on average; Sb2's p orbital along the axis of Vzz holds 1.55 electrons, and the two across it 1.19 each on average. These counts move charge from anions to cations, so they compare only between sites with like neighbours, and to about 0.03 electron. In our tests such counts followed large changes of a gradient, but not always those of about 10%.", "The remaining notes are on the crystal's structure and ground state.", "In r²SCAN+rVV10, a gap as narrow as this crystal's is often half the real one, or less."]}, "run_times": {"this_property": ["r²SCAN+rVV10 single point with electric field gradients (10 atoms, 108 k-points): 15 s on 16 vCPUs (Intel Xeon).", "r²SCAN+rVV10 single point (10 atoms, 108 k-points): 24 s on 16 vCPUs (Intel Xeon).", "Together these used 10 vCPU-minutes."]}}